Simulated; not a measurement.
{"material": "CuZn(110) on Zr-ended Zr₂SnC(0001) (211 MAX structure)", "family": "metal films on conducting carbides and nitrides", "design": {"metal": "CuZn(110)", "substrate": "Zr2SnC(0001):Zr"}, "interface": "CuZn(110) on Zr-ended Zr₂SnC(0001) (211 MAX structure)", "metal_structure": "caesium chloride", "model": "A clean film on a clean face, at 0 K. It is strained to a common cell with at least six of its atoms to a layer, and never to a smaller one or a multiple of that, even where the two lattices match, so it usually meets the face at many different sites. The work of adhesion is the work to part them, or twice the metal's surface energy if that is less. The contact angle follows from it by the Young–Dupré equation.", "method": "r²SCAN+rVV10 with PAW at 450 eV, in the DFT code. The learned potential PET-MAD searched for the face's reconstruction and the film's placing, and DFT relaxed the lowest that it found, with the ceramic's lower half held and the film's outer layers rigid. There is no dipole correction. Each material's crystal and surface energy, and an insulator's band edges, were calculated once beforehand, and aren't among this design's timed runs.", "check_against_measurements": {"summary": "The work of adhesion was compared with published wetting, mostly read at second hand (Samsonov 1980, Xiao 1996, Nicholas 1998, Frage 2002, and others). Nearly all is of liquid drops, whose works were divided by 0.78, the median ratio of the liquids' measured tensions to the calculated surface energies. Only six pairs on these crystals were scored, too few for a verdict. Changes between Ag, Cu, Co and Ni on TiN were 0.89 J/m² off, against 1.68 for predicting none. The one change of substrate was 2.7 J/m² off, against a single doubtful angle for Co on ZrN, so the least change is supported only for a change of metal. On TiN and TiC, Ag, Cu, Co and Sn came out 0.5 to 1.2 J/m² too high. Pairs that reacted in the laboratory or were disputed were left out, though some are allowed here, such as Co on TiC. The angle was not scored, and the height is unchecked. Those six are all on the rock salt structure. Two that were found later, Cu on Mo₂C and Ag on Ti₂SnC, were missed by 0.1 and 0.2 J/m². The second was calculated to wet fully, so its value is just twice silver's surface energy. The other structures are unchecked, as are films of Sb, Bi and compounds.", "properties": {"work of adhesion": {"bar": "missed, with an error in a change of 1.30 J/m² where at most 0.45 was allowed, on 4 independent changes where 8 were needed", "least_change_taken_as_resolved": "1.5 J/m²"}}}, "warnings": ["This face's ending names its highest atoms, or an ionic crystal's highest cation, which needn't make up its whole outer plane.", "The film is perfectly ordered, and none of its elements is let gather at a face. Its contact angle is only formal."], "work_of_adhesion_J_per_m2": 3.23, "work_to_part_J_per_m2": 3.64, "work_to_part_before_sides_relax_J_per_m2": 3.91, "work_to_part_by_PET_MAD_J_per_m2": 3.17, "given_back_as_sides_relax_J_per_m2": {"film": 0.25, "ceramic": 0.02}, "contact_angle_degrees": 0, "metal_surface_energy_J_per_m2": 1.61, "ceramic_surface_energy_mean_of_both_faces_J_per_m2": 2.14, "first_layer_above_highest_ceramic_atom_angstrom": 2.35, "first_layer_to_nearest_ceramic_atom": {"Cu–Sn": {"least_angstrom": 7.42, "mean_angstrom": 7.47, "film_atoms": 4, "film_atoms_near_the_least": 4, "near_means_within_angstrom": 0.35}, "Cu–Zr": {"least_angstrom": 2.69, "mean_angstrom": 2.77, "film_atoms": 4, "film_atoms_near_the_least": 4, "near_means_within_angstrom": 0.35}, "Cu–C": {"least_angstrom": 3.69, "mean_angstrom": 3.81, "film_atoms": 4, "film_atoms_near_the_least": 3, "near_means_within_angstrom": 0.35}, "Zn–Sn": {"least_angstrom": 7.44, "mean_angstrom": 7.45, "film_atoms": 4, "film_atoms_near_the_least": 4, "near_means_within_angstrom": 0.35}, "Zn–Zr": {"least_angstrom": 2.81, "mean_angstrom": 2.87, "film_atoms": 4, "film_atoms_near_the_least": 4, "near_means_within_angstrom": 0.35}, "Zn–C": {"least_angstrom": 3.71, "mean_angstrom": 3.87, "film_atoms": 4, "film_atoms_near_the_least": 4, "near_means_within_angstrom": 0.35}}, "in_the_top_angstrom_of_a_cell_of_the_bare_face": "1 Zr", "area_angstrom2": 49.0, "film_principal_strains": [0.0236, 0.0029], "angle_as_laid_between_film_shortest_in_plane_bond_and_face_shortest_repeat_degrees": 25.3, "k_mesh": [5, 3, 1], "crystals": ["Zr₂SnC is indexed in P63/mmc, with a = 3.366 Å, c = 14.620 Å, as DFT relaxed it. It started from the Materials Project's entry mp-4613, which PET-MAD relaxed first.", "CuZn is indexed in Pm-3m, with a = 2.906 Å, as DFT relaxed it. It started from the Crystallography Open Database's entry 9008814, which PET-MAD relaxed first."], "structure_relaxed_by_PET_MAD": {"cell_angstrom": [[-5.048, 2.915, 0.0], [-1.683, -8.744, 0.0], [0.0, 0.0, 32.043]], "elements": ["Sn", "Sn", "Sn", "Sn", "Sn", "Zr", "Zr", "Zr", "Zr", "Zr", "C", "C", "C", "C", "C", "Zr", "Zr", "Zr", "Zr", "Zr", "Sn", "Sn", "Sn", "Sn", "Sn", "Zr", "Zr", "Zr", "Zr", "Zr", "C", "C", "C", "C", "C", "Zr", "Zr", "Zr", "Zr", "Zr", "Zn", "Zn", "Zn", "Zn", "Cu", "Cu", "Cu", "Cu", "Zn", "Zn", "Zn", "Zn", "Cu", "Cu", "Cu", "Cu", "Zn", "Zn", "Zn", "Zn", "Cu", "Cu", "Cu", "Cu", "Zn", "Zn", "Zn", "Zn", "Cu", "Cu", "Cu", "Cu"], "positions_angstrom": [[-1.683, -6.799, 5.5], [-5.049, -0.97, 5.5], [-3.366, -3.885, 5.5], [-5.049, -6.799, 5.5], [-1.683, -0.97, 5.5], [-5.048, -4.858, 8.073], [-3.365, -1.944, 8.073], [-1.683, -4.858, 8.073], [-1.683, 0.971, 8.073], [-5.048, 0.971, 8.073], [-3.366, -5.829, 9.316], [-1.683, -2.914, 9.316], [-5.048, -2.914, 9.316], [-0.0, 0.0, 9.316], [-3.366, 0.0, 9.316], [-1.683, -6.801, 10.563], [-5.048, -0.972, 10.563], [-3.366, -3.886, 10.563], [-3.366, 1.943, 10.563], [-1.683, -0.972, 10.563], [-5.04, -4.865, 12.986], [-3.362, -1.946, 12.987], [-1.675, -4.858, 12.987], [-1.673, 0.968, 12.986], [-5.044, 0.964, 12.987], [-1.676, -6.787, 15.422], [-5.047, -0.964, 15.433], [-3.372, -3.873, 15.422], [-3.367, 1.945, 15.422], [-1.688, -0.959, 15.421], [-3.366, -5.827, 16.642], [-1.69, -2.902, 16.646], [-5.045, -2.905, 16.669], [0.004, 0.012, 16.642], [-3.367, 0.002, 16.667], [-5.033, -4.857, 17.914], [-3.348, -1.946, 17.938], [-1.712, -4.83, 17.902], [-1.671, 0.973, 17.91], [-5.076, 0.995, 17.898], [-5.876, -3.001, 20.319], [-8.28, -6.613, 20.225], [-8.474, -1.116, 20.228], [-5.335, -7.82, 20.313], [-3.914, -1.535, 20.548], [-6.106, -5.491, 20.371], [-6.078, -0.337, 20.294], [-8.246, -3.589, 20.365], [-5.026, -0.887, 22.543], [-7.092, -4.556, 22.442], [-7.464, 0.514, 22.375], [-4.569, -6.004, 22.399], [-4.723, -3.464, 22.459], [-6.859, -7.116, 22.352], [-7.281, -2.029, 22.343], [-9.376, -5.69, 22.444], [-6.01, -2.706, 24.487], [-8.113, -6.349, 24.487], [-8.534, -1.249, 24.487], [-5.589, -7.807, 24.487], [-3.696, -1.613, 24.487], [-5.799, -5.256, 24.487], [-6.22, -0.156, 24.487], [-8.323, -3.799, 24.487], [-4.958, -0.884, 26.542], [-7.061, -4.528, 26.542], [-7.482, 0.573, 26.542], [-4.537, -5.985, 26.542], [-4.748, -3.435, 26.542], [-6.851, -7.078, 26.542], [-7.272, -1.977, 26.542], [-9.375, -5.621, 26.542]]}, "structure_relaxed_by_DFT": {"cell_angstrom": [[-5.048, 2.915, 0.0], [-1.683, -8.744, 0.0], [0.0, 0.0, 32.043]], "elements": ["Sn", "Sn", "Sn", "Sn", "Sn", "Zr", "Zr", "Zr", "Zr", "Zr", "C", "C", "C", "C", "C", "Zr", "Zr", "Zr", "Zr", "Zr", "Sn", "Sn", "Sn", "Sn", "Sn", "Zr", "Zr", "Zr", "Zr", "Zr", "C", "C", "C", "C", "C", "Zr", "Zr", "Zr", "Zr", "Zr", "Zn", "Zn", "Zn", "Zn", "Cu", "Cu", "Cu", "Cu", "Zn", "Zn", "Zn", "Zn", "Cu", "Cu", "Cu", "Cu", "Zn", "Zn", "Zn", "Zn", "Cu", "Cu", "Cu", "Cu", "Zn", "Zn", "Zn", "Zn", "Cu", "Cu", "Cu", "Cu"], "positions_angstrom": [[-1.683, -6.799, 5.5], [-5.049, -0.97, 5.5], [-3.366, -3.885, 5.5], [-5.049, -6.799, 5.5], [-1.683, -0.97, 5.5], [-5.048, -4.858, 8.073], [-3.365, -1.944, 8.073], [-1.683, -4.858, 8.073], [-1.683, 0.971, 8.073], [-5.048, 0.971, 8.073], [-3.366, -5.829, 9.316], [-1.683, -2.914, 9.316], [-5.048, -2.914, 9.316], [-0.0, 0.0, 9.316], [-3.366, 0.0, 9.316], [-1.683, -6.801, 10.563], [-5.048, -0.972, 10.563], [-3.366, -3.886, 10.563], [-3.366, 1.943, 10.563], [-1.683, -0.972, 10.563], [-5.045, -4.861, 12.979], [-3.366, -1.946, 12.98], [-1.686, -4.856, 12.982], [-1.68, 0.967, 12.978], [-5.052, 0.969, 12.981], [-1.67, -6.806, 15.409], [-5.036, -0.983, 15.419], [-3.368, -3.886, 15.408], [-3.358, 1.932, 15.406], [-1.687, -0.975, 15.406], [-3.358, -5.85, 16.637], [-1.679, -2.92, 16.633], [-5.047, -2.917, 16.667], [0.016, -0.003, 16.637], [-3.368, -0.011, 16.664], [-5.014, -4.874, 17.903], [-3.337, -1.967, 17.937], [-1.717, -4.845, 17.885], [-1.662, 0.946, 17.895], [-5.076, 0.984, 17.883], [-5.84, -3.045, 20.291], [-8.322, -6.672, 20.2], [-8.464, -1.068, 20.212], [-5.282, -7.798, 20.282], [-3.931, -1.51, 20.524], [-6.206, -5.524, 20.278], [-6.073, -0.362, 20.243], [-8.224, -3.508, 20.277], [-5.03, -0.868, 22.512], [-7.084, -4.536, 22.381], [-7.455, 0.522, 22.329], [-4.577, -5.99, 22.319], [-4.702, -3.449, 22.432], [-6.86, -7.107, 22.294], [-7.274, -2.016, 22.284], [-9.354, -5.68, 22.406], [-6.011, -2.708, 24.424], [-8.115, -6.352, 24.424], [-8.536, -1.251, 24.424], [-5.591, -7.809, 24.424], [-3.698, -1.615, 24.424], [-5.801, -5.259, 24.424], [-6.222, -0.158, 24.424], [-8.325, -3.801, 24.424], [-4.96, -0.887, 26.479], [-7.063, -4.53, 26.479], [-7.484, 0.571, 26.479], [-4.539, -5.987, 26.479], [-4.749, -3.437, 26.479], [-6.853, -7.08, 26.479], [-7.273, -1.98, 26.479], [-9.377, -5.623, 26.479]]}, "work_of_adhesion_is_capped": "The calculated work to part is larger than the metal's own work of cohesion, so the work of adhesion is the latter. The work to part is the interface's, and a margin of under about 0.1 J/m² doesn't settle which would break first.", "run_times": ["search of a film's placings with PET-MAD (72 atoms): 37 s on 16 vCPUs (Intel Xeon).", "r²SCAN+rVV10 relaxation of a slab, 5 runs (32 to 72 atoms): 19 to 156 s each on 16 vCPUs (AMD EPYC)."]}